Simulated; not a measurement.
{"formula": "Cu3Se2", "space_group": "P-42_1m", "property": "magnetic ordering temperature, exchange couplings and magnons", "method": {"name": "r²SCAN linear response, with a classical Monte Carlo", "program": "The DFT code and UppASD 6.0.2"}, "notes": ["The spins are turned slightly, with all the electrons free to relax, and the energy is mapped on E = −Σ J e·e over pairs of unit vectors, so a positive J favours parallel spins.", "The Curie–Weiss temperature is much rougher than an ordering temperature, and can have the wrong sign where couplings compete.", "A coupling's neighbours are the number of such pairs that an atom of its first site has, on average.", "An element's sites are numbered as they come in the structure."], "caution": "Some of these results are doubtful; see the notes after them.", "structure": {"cell": {"a": 6.336, "c": 4.32}, "sites": [["Cu", "2a", 0, 0, 0], ["Cu", "4e", 0.145, 0.645, 0.2396], ["Se", "4e", 0.2697, 0.7697, 0.7356]], "relaxed_in": "r²SCAN", "starting_structure": "a measured one from the Crystallography Open Database"}, "values": {"curie_temperature_K": 34, "mean_field_temperature_K": 50, "curie_weiss_temperature_K": 49, "model_keeps_the_order": true, "magnon_bandwidth_meV": 440, "spin_wave_stiffness_meV_Å2": 137, "exchange_stiffness_pJ_per_m": 0.26, "mean_spins_with_what_they_induce_μB": {"Cu1": 0.11, "Cu2": 0.08, "Se": 0.07}, "chief_couplings": [{"pair": "Cu2–Se", "distance_Å": 2.42, "neighbours": 1, "J_meV": 0.85}, {"pair": "Cu2–Se", "distance_Å": 2.44, "neighbours": 2, "J_meV": 1.77}, {"pair": "Cu2–Se", "distance_Å": 2.44, "neighbours": 1, "J_meV": 1.21}, {"pair": "Cu1–Se", "distance_Å": 2.52, "neighbours": 4, "J_meV": 1.86}, {"pair": "Cu2–Cu2", "distance_Å": 2.6, "neighbours": 1, "J_meV": 1.08}, {"pair": "Cu1–Cu2", "distance_Å": 2.64, "neighbours": 4, "J_meV": 1.49}, {"pair": "Cu1–Cu2", "distance_Å": 4.31, "neighbours": 4, "J_meV": 0.55}, {"pair": "Se–Se", "distance_Å": 3.77, "neighbours": 4, "J_meV": 0.15}, {"pair": "Se–Se", "distance_Å": 3.91, "neighbours": 4, "J_meV": 0.35}, {"pair": "Se–Se", "distance_Å": 4.13, "neighbours": 1, "J_meV": 0.62}]}, "ground_state": {"method": "r²SCAN", "program": "dft", "energy_above_hull_meV_per_atom": 0, "magnetic_order": "ferromagnetic", "kind_of_order_is_decided_in_this_method": false}, "notes_on_the_results": {"notes": ["No d or f shell in it has a moment of over 0.25 μB, so the model takes the atoms with the largest moments for its spins. Such moments needn't act as rigid spins, so its temperatures may be far off.", "In this calculation it is a metal.", "All of one atom's couplings add up to: Cu1 +15.8, Cu2 +12.3, Se +11.9 meV. The model fades them out between 12 and 24 Å, and each sum is of the faded ones, though the chief couplings are given whole.", "In the model this order is stable against every small turn, so no spiral, canting or other order lies lower.", "Moments this small change their size as they turn, which the model leaves out, so the temperatures may be wrong by a factor of two or more.", "The magnons are from linear spin-wave theory without anisotropy. Their stiffness is the geometric mean of three principal values that run from 95 to 160 meV Å². The higher magnons would be broadened by the electrons' spin flips. The model holds these small moments at a fixed size, so its magnons may be far off.", "The response is on a k-mesh of 512 points, with a smearing of 0.1 eV.", "A metal's distant couplings converge slowly. In our test on 142 metals of up to 16 atoms, by the force theorem, a k-mesh 1.5 times as fine, with the couplings faded out by 36 Å, changed the mean-field temperature by a median 1%. It changed those stiffnesses and magnon speeds that we would give as values by a median 3%, and one in ten by over 14%, and it reversed the order's stability against small turns in 9 of the metals.", "The remaining notes are on the crystal's structure and ground state.", "The magnetic order is undecided, since the lowest states are too close to rank with confidence. DFT often gives a metal weak moments that the real one lacks, so this one's may not be real."]}, "run_times": {"this_property": ["r²SCAN single point (10 atoms, 90 k-points, spin-polarised, light settings): 14 s on 4 vCPUs (AMD EPYC).", "r²SCAN single point with exchange couplings (10 atoms, 512 k-points, spin-polarised): 13 min on 16 vCPUs (Intel Xeon).", "UppASD, classical Heisenberg Monte Carlo temperature scan with the model's ground state and spin waves (10 spins and 16,748 couplings per cell, supercells of some thousands of spins): 7.0 min on 4 vCPUs (AMD EPYC).", "Together these used 3.9 vCPU-hours."]}}